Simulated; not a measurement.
{"formula": "KLaTiO4", "space_group": "P4/nmm", "property": "relaxed structure and formation energy", "method": {"name": "r²SCAN", "program": "dft", "known_error": "On oxides and halides in our tests, it missed measured formation enthalpies by 0.07 eV per atom and volumes by 1% on average. Its competing phases and elements may have used one too. Put on one zero, their energies agreed within 0.13 meV per atom in nine of ten, but about one magnetic run in fifty ended in another state."}, "notes": ["A learned potential took the relaxation's first steps, and DFT finished it. No distortion of lower symmetry was looked for, except any that an order of spins or orbitals brings, so the crystal may be unstable against one.", "The hull is built from a list of measured and predicted phases of these elements, in the same method. Most of those were relaxed by a learned potential and then loosely by DFT, which in a few left the potential's cell as it was.", "In our tests the cohesive energies of 22 transition metals missed by 0.4 eV per atom on average, and a compound carries its elements' errors in proportion.", "A label such as O1 counts that element's sites, in the structure's order.", "The formation energy is relative to bcc K, double hcp La, ω-Ti (lower in r²SCAN than its usual form) and O₂ molecules.", "The gap in r²SCAN is typically 20 to 30% too narrow, by our tests."], "values": {"formation_energy_eV_per_atom": -3.265, "energy_above_hull_meV_per_atom": 0, "cohesive_energy_eV_per_atom": 6.24, "band_gap_eV": 2.9, "gap_is_direct": false, "least_direct_gap_eV": 3.01, "density_g_per_cm3": 4.85, "volume_Å3_per_atom": 14.19, "magnetic_order": "none", "dimensions_of_bonding": 3, "is_polar": false, "nearest_neighbours_Å": {"Ti–O": 1.74, "La–O": 2.35, "K–O": 2.72}, "neighbours": {"K": "9 O (4 at 2.72, 1 at 2.77 and 4 at 3.09 Å)", "La": "9 O (1 at 2.35, 4 at 2.54 and 4 at 2.76 Å)", "Ti": "6 O (1 at 1.74, 4 at 1.96 and 1 at 2.57 Å)", "O1": "5 La (1 at 2.35 and 4 at 2.76 Å) and 1 Ti at 2.57 Å", "O2": "1 Ti at 1.74 Å and 5 K (4 at 2.72 and 1 at 2.77 Å)", "O3": "2 Ti at 1.96 Å (155° apart), 2 La at 2.54 Å and 2 K at 3.09 Å"}, "shortest_distances_of_other_pairs_Å": {"K–Ti": 3.37, "La–Ti": 3.42, "K–K": 3.69, "La–La": 3.83, "Ti–Ti": 3.83}, "lowest_mixture_of_other_formulas": [{"formula": "K2La2Ti3O10", "space_group": "I4/mmm", "share_of_atoms": 0.607, "formation_energy_eV_per_atom": -3.32, "structure_is_from": "the Materials Project"}, {"formula": "K2TiO3", "space_group": "Cmcm", "share_of_atoms": 0.214, "formation_energy_eV_per_atom": -2.655, "structure_is_from": "the Materials Project"}, {"formula": "La2O3", "space_group": "P-3m1", "share_of_atoms": 0.179, "formation_energy_eV_per_atom": -3.683, "structure_is_from": "the Materials Project"}], "energy_above_that_mixture_meV_per_atom": -23}, "measured": ["Measured at 298 K: a = 3.842 Å and c = 13.470 Å (Zhu and Tang, Acta Crystallographica E, 2011; COD 2229871). The relaxed volume is 0.1% smaller. In the measured cell, the relaxed fractional coordinates put every atom within 0.03 Å of its measured place.", "Measured: band gap 4.09 eV (powder).", "Measured: volume 14.20 Å³/atom (298 K, diffraction)."], "structure": {"origin_choice": 2, "cell": {"a": 3.834, "c": 13.51}, "sites": [["K", "2c", 0.25, 0.25, 0.0928], ["La", "2c", 0.25, 0.25, 0.3947], ["Ti", "2c", 0.25, 0.25, 0.7592], ["O", "2c", 0.25, 0.25, 0.5688], ["O", "2c", 0.25, 0.25, 0.888], ["O", "4f", 0.75, 0.25, 0.2718]], "relaxed_in": "r²SCAN", "before_relaxation": {"source": "a measured one from the Crystallography Open Database", "space_group": "P4/nmm", "origin_choice": 2, "cell": {"a": 3.842, "c": 13.47}, "sites": [["K", "2c", 0.25, 0.25, 0.095], ["La", "2c", 0.25, 0.25, 0.3945], ["Ti", "2c", 0.25, 0.25, 0.758], ["O", "2c", 0.25, 0.25, 0.5681], ["O", "2c", 0.25, 0.25, 0.8897], ["O", "4f", 0.75, 0.25, 0.2723]]}}, "notes_on_the_results": {"notes": ["Through its 9 O, La shares faces with 4 La and 4 Ti, edges with 4 La, and corners with 4 La and 1 Ti. Through its 6 O, Ti shares faces with 4 La, and corners with 1 La and 4 Ti (Ti–O–Ti 155°). That count leaves out K.", "Another structure of this formula, one from the Materials Project in space group Pbcm, is level with the crystal, and has nearly the same volume.", "The relaxed crystal is itself among the listed phases, one from the Materials Project, and the Materials Project or the COD lists a sample in its space group.", "No moments survive from a start with parallel spins.", "The band gap is indirect, from a point near k = (0.22, 0.06, 0.01) to Γ. The least direct gap lies at Γ. Here k is in the reciprocal axes of the conventional cell."]}, "run_times": {"relaxation_and_ground_state": ["r²SCAN single point, 2 runs (14 atoms): 12 s (50 k-points, spin-polarised) and 13 s (196 k-points) on 4 vCPUs (AMD EPYC).", "r²SCAN relaxation (14 atoms, 50 k-points, 7 steps): 16 s on 4 vCPUs (AMD EPYC).", "r²SCAN single point with band energies, 3 runs (14 atoms, 50 k-points): from 8 s (bands at 18 k-points) to 9 s (bands at 41 k-points) on 4 vCPUs (AMD EPYC), summing to 25 s.", "Together these used 4.4 vCPU-minutes."]}}